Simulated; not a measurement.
{"formula": "LiGaW2O8", "space_group": "P2/c", "property": "effective masses", "method": {"name": "r²SCAN without spin–orbit coupling or phonons, as the bare bands' conductivity masses, averaged over each edge's carriers at 300 K", "program": "The DFT code and BoltzTraP2 26.3.1"}, "notes": ["A carrier's mass is the harmonic mean over directions.", "The distance to the next band is the least at one k-point, among the states within 0.1 eV of the edge.", "Values are capped at 50 mₑ. A heavier mass is only rough, and the interpolation's noise can make it far too light.", "Coordinates of k are in the reciprocal axes of the conventional cell.", "The remaining notes are on the crystal's structure and ground state.", "A real form can lie above another if it is made at high pressure or temperature. DFT can also misrank two forms, as r²SCAN puts rutile above anatase, and hcp Co above bcc.", "In a wide-gap oxide of Ti, V, Nb, Ta, Mo or W, the gap in r²SCAN is typically 0 to 15% below the measured edge of absorption, by our tests."], "caution": "Some of these results are doubtful; see the notes after them.", "values": {"electron_mass_mₑ": 4.3, "electron_masses_by_direction_mₑ": {"along b": 3.0, "along c": 3.0, "along a": "over 50"}, "electron_density_of_states_mass_mₑ": 5.6, "effective_density_of_conduction_states_at_300_K_per_cm3": 3.4e+20, "conduction_bottom_at": "zone-boundary point k = (0, 0.5, 0)", "distance_to_the_next_conduction_band_eV": 0.11, "hole_mass_mₑ": 5.2, "hole_masses_by_direction_mₑ": {"at 15° from the normal to the ab plane": 3.6, "at 15° from a": 6.6, "along b": 7.0}, "hole_density_of_states_mass_mₑ": 11, "effective_density_of_valence_states_at_300_K_per_cm3": 8.9e+20, "valence_top_at": "Γ", "distance_to_the_next_valence_band_eV": 0.0}, "structure": {"cell": {"a": 9.3, "b": 5.665, "c": 4.884, "beta": 90.41}, "sites": [["Li", "2e", 0, 0.16, 0.25], ["Ga", "2f", 0.5, 0.1681, 0.25], ["W", "4g", 0.2498, 0.316, 0.7429], ["O", "4g", 0.1278, 0.1203, 0.6007], ["O", "4g", 0.1524, 0.4005, 0.0589], ["O", "4g", 0.3698, 0.3799, 0.426], ["O", "4g", 0.3861, 0.1186, 0.9105]], "relaxed_in": "r²SCAN", "starting_structure": "a calculated one from the Materials Project"}, "ground_state": {"method": "r²SCAN", "program": "dft", "energy_above_hull_meV_per_atom": 7, "magnetic_order": "none"}, "notes_on_the_results": {"notes": ["Electrons, whose edge lies at the zone-boundary point k = (0, 0.5, 0): 2.96 mₑ along b, 2.98 along c and 61 along a, with a harmonic mean of 4.35. Their density-of-states mass, with all bands and valleys, is 5.64 mₑ. At the edge's own wavevector, the next band lies 0.31 eV higher. Among the states within 0.1 eV of the edge, that vertical distance falls to about 0.11 eV.", "HSE06 puts the valence top near k = (0.45, 0, 0.21), so the holes' masses may differ from these.", "The remaining notes are on the crystal's structure and ground state.", "The crystal lies 7 meV per atom above another structure of this formula, one built by analogy with a form of LiInW₂O₈, in space group C2/c."], "on_the_method": {"known_error": "We have no test on bands as narrow as its electrons' and holes', whose masses depend strongly on the functional, and whose real carriers often hop as small polarons."}}, "run_times": {"this_property": ["r²SCAN single point with band energies, 5 runs (24 atoms, 36 k-points): from 9 s (bands at 67 k-points) to 26 s (bands at 320 k-points) on 16 vCPUs (AMD EPYC), summing to 88 s.", "r²SCAN single point with band energies, 2 runs (24 atoms, 36 k-points): 10 s (bands at 2 k-points) and 12 s (bands at 5 k-points) on 4 vCPUs (AMD EPYC).", "BoltzTraP2, band interpolation and Boltzmann transport (24 atoms, 11 bands, 592 irreducible k-points): 29 s on 4 vCPUs (AMD EPYC).", "Together these used 27 vCPU-minutes."]}}